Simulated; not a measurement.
{"formula": "Zr5Ge2Sb", "space_group": "I4/mcm", "property": "plasma frequency and Fermi velocity", "method": {"name": "r²SCAN", "program": "The DFT code and BoltzTraP2 26.3.1", "known_error": "In our tests on 28 metals, its plasma frequencies missed the measured ones by 13% in the median and were mostly too high, most of all in the magnets Fe and FeSn, at 1.7 and 2.6 times the measured."}, "notes": ["BoltzTraP2 interpolated the bands from 452 irreducible k-points. The sums over the Fermi surface are at 300 K, without spin–orbit coupling. The plasma frequency is Drude's, unscreened. All electrons are taken to have one mean free path λ, which isn't calculated. Correlations that make electrons heavier are left out."], "structure": {"cell": {"a": 7.156, "c": 12.89}, "sites": [["Zr", "4c", 0, 0, 0], ["Zr", "16l", 0.1608, 0.6608, 0.1458], ["Ge", "8h", 0.3627, 0.8627, 0], ["Sb", "4a", 0, 0, 0.25]], "relaxed_in": "r²SCAN", "starting_structure": "a calculated one from the Alexandria database"}, "values": {"plasma_frequency_eV": 2.35, "rms_fermi_velocity_1e5_m_per_s": 2.28, "resistivity_times_mean_free_path_1e-16_ohm_m2": 22.2, "lowest_plasma_frequency_eV": 2.02, "highest_plasma_frequency_eV": 2.49, "resistivity_times_mean_free_path_along_best_axis_1e-16_ohm_m2": 20.1, "resistivity_times_mean_free_path_along_worst_axis_1e-16_ohm_m2": 28.2}, "ground_state": {"method": "r²SCAN", "program": "dft", "energy_above_hull_meV_per_atom": 0, "magnetic_order": "none"}, "notes_on_the_results": {"notes": ["The plasma frequency is 2.49 eV in the ab plane and 2.02 along c, with a root mean square of 2.35. On their own k-mesh, these sums have 0.84 states per eV and atom at the Fermi level.", "The resistivity times λ is 20.1 × 10⁻¹⁶ Ω m² in the ab plane and 28.2 along c, with a harmonic mean of 22.2."]}, "run_times": {"this_property": ["r²SCAN single point with band energies, 7 runs (16 atoms, 147 k-points): from 9 s (bands at 30 k-points) to 46 s (bands at 320 k-points) on 16 vCPUs (AMD EPYC), summing to 3.5 min.", "BoltzTraP2, band interpolation and Boltzmann transport, 4 runs (16 atoms, 10 bands): from 5 s (30 irreducible k-points) to 7 s (452 irreducible k-points) on 4 vCPUs (AMD EPYC), summing to 23 s.", "Together these used 57 vCPU-minutes."]}}